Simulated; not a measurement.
{"material": "amorphous Sb₅₉Si₈Te₂₈Se₅", "family": "infrared chalcogenide glasses", "design": {"base": "Sb", "second": "Te", "second_percent": 28, "third": "Se", "third_percent": 5, "fourth": "Si", "fourth_percent": 8}, "nominal_atomic_percent": {"Sb": 59.0, "Se": 5.0, "Si": 8.0, "Te": 28.0}, "method": "One cell of this glass, which learned potentials quenched from the melt and DFT then relaxed. One cell's values scatter about the glass's. The melts were cooled under a load, which was chosen to bring six trial glasses near their measured densities. So fast a quench leaves more disorder than a real glass has, and the composition may really crystallise or unmix. The cells were relaxed in r²SCAN+rVV10 at one k-point, without spin, first by VASP and then more tightly by our DFT code, which moved this cell's atoms by up to 0.08 Å. The density, the neighbours, the spectrum and HSE06's levels are our DFT code's, of the cells as it left them. The moduli, the formation energy and any dielectric constant are VASP's, of the cells as VASP had left them. A cell counts as relaxed if no force is over 0.15 eV/Å. A learned potential proposes how the ions follow a strain or a field, and directions in which it slides are pinned. That can leave one cell's modulus a fifth too high. The moduli are Voigt's averages, an upper bound. Neighbours are counted within 0.4 Å of the sum of their covalent radii but not across four-membered rings, and their means are over the atoms. The mean bond length averages each kind of bond's median. The formation energy is from the elements' crystals and molecules, whose runs had their own cutoff and k-meshes, with no correction. The electrons' responses are plain r²SCAN's. The spectrum is our DFT code's, of independent electrons on a 2×2×2 mesh, with the empty bands raised by HSE06's shift. Tauc's line is fitted where α is 100,000 to 400,000 per cm. The index is at 1550 nm, from that spectrum alone. The index leaves out the defects' absorption, below the Tauc gap or under 0.25 eV in r²SCAN. A nearly gapless cell's index can be a fifth from the others'. In plain r²SCAN this cell's gap is 0.29 eV at Γ, but 0.01 eV on the spectrum's mesh, so a gap at Γ overstates its band gap.", "check_against_measurements": {"summary": "Against measurements on chalcogenide films and glasses, this method's mean error, and its root-mean-square error in a change, were: density 3% low and 4% (32 cases, and 1 with no value); Young's modulus 14% low and 20% (32 cases); index 7% high and 11% (18 cases); dielectric constant κ 4% high and 24% (8 cases, and 2 with no value); Tauc gap 22% low and 29% (27 cases). Over amorphous materials of all sorts, they were 1% high and 2% for 50 bond lengths, and 1% high and 13% for 53 coordination numbers. Between like materials the Tauc gap did no better than predicting no change. There were too few cases to judge dielectric constant κ. No formation energy or thermal conductivity was compared. The check didn't have our DFT code's relaxation, spectra and levels, so the errors with those are untested.", "properties": {"density": {"bar": "met", "least_change_taken_as_resolved": "10%"}, "Young's modulus": {"bar": "missed, with an error in a change of 20%, against a bar of 13% and 44% for predicting no change", "least_change_taken_as_resolved": "22%"}, "refractive index": {"bar": "missed, with an error in a change of 11%, against a bar of 3.5% and 22% for predicting no change", "least_change_taken_as_resolved": "13%"}, "mean bond length": {"bar": "missed, with an error in a change of 2.7% among films, against a bar of 2% and 22% for predicting no change", "least_change_taken_as_resolved": "4%"}, "mean coordination number": {"bar": "missed, with an error in a change of 13% (15% among films), against a bar of 10% and 69% for predicting no change", "least_change_taken_as_resolved": "17%"}}, "failed": {"Tauc gap, between like materials": "an error in a change of 29%, against a bar of 9% and 24% for predicting no change"}}, "atoms_in_the_cell": {"Sb": 60, "Se": 5, "Si": 8, "Te": 28}, "density_g_per_cm3": 5.762, "youngs_modulus_gpa": null, "mean_coordination": 2.851, "mean_bond_length_angstrom": 2.808, "formation_energy_ev_per_atom": 0.063, "refractive_index": 5.247, "bulk_modulus_gpa": null, "shear_modulus_gpa": null, "hse06_gap_between_levels_at_gamma_ev": 0.389, "failures": ["It gave no response to a field. As VASP had left it, its gap in r²SCAN is under 0.25 eV, which is too narrow for a finite field."], "structure_from_the_learned_potential": {"cubic_cell_side_angstrom": 14.787, "positions_angstrom": {"Sb": [[1.708, 6.018, 0.638], [4.28, 10.013, 10.177], [11.541, 5.187, 0.343], [7.333, 3.511, 13.661], [13.986, 12.891, 5.479], [0.22, 9.737, 5.386], [3.211, 3.063, 13.148], [13.074, 9.036, 14.522], [3.809, 12.58, 11.489], [12.453, 0.201, 10.603], [9.688, 12.773, 14.47], [7.921, 1.977, 5.278], [1.166, 12.25, 13.695], [13.448, 9.543, 7.773], [2.705, 2.749, 7.397], [10.215, 8.76, 0.3], [5.27, 0.777, 5.888], [3.771, 5.537, 7.769], [12.974, 2.865, 14.131], [12.211, 6.379, 6.465], [7.343, 7.455, 14.006], [13.234, 2.166, 6.422], [0.744, 0.363, 6.711], [2.381, 5.213, 10.297], [10.672, 10.668, 10.843], [10.444, 4.217, 5.61], [11.555, 2.814, 11.503], [11.726, 11.773, 3.148], [0.561, 3.54, 1.551], [10.285, 3.318, 8.681], [10.771, 2.523, 2.565], [2.814, 13.741, 9.05], [5.996, 5.999, 3.435], [0.604, 9.204, 1.583], [6.764, 4.662, 11.012], [7.861, 2.736, 2.498], [8.117, 9.303, 10.251], [12.823, 5.325, 9.099], [5.949, 7.193, 8.829], [8.76, 13.696, 8.105], [2.25, 3.441, 3.935], [9.194, 11.007, 1.93], [2.188, 1.272, 0.341], [0.72, 2.989, 9.472], [13.224, 11.456, 13.032], [4.403, 5.136, 14.752], [8.022, 5.735, 7.195], [12.781, 6.625, 12.966], [0.458, 6.923, 9.057], [2.297, 1.073, 10.944], [3.175, 6.843, 3.477], [6.667, 11.421, 8.982], [1.933, 7.181, 6.104], [11.17, 7.393, 10.232], [12.493, 13.021, 0.597], [7.076, 10.058, 12.812], [9.208, 1.54, 12.56], [11.303, 0.735, 8.035], [12.494, 12.321, 7.829], [9.88, 13.499, 10.803]], "Se": [[2.656, 10.176, 8.086], [2.581, 14.054, 3.438], [6.263, 8.528, 1.477], [14.154, 0.765, 2.892], [10.922, 1.343, 0.174]], "Si": [[1.267, 0.975, 4.234], [6.083, 13.533, 2.413], [9.621, 10.518, 13.243], [7.175, 7.388, 5.327], [4.631, 0.269, 3.472], [0.677, 10.284, 9.229], [12.808, 0.285, 4.714], [4.438, 9.909, 1.237]], "Te": [[7.012, 11.908, 4.107], [0.08, 0.171, 13.37], [0.577, 8.753, 11.218], [9.464, 5.842, 3.32], [4.574, 1.768, 9.313], [2.802, 9.288, 14.224], [9.217, 8.441, 4.295], [0.395, 5.084, 12.922], [5.133, 12.795, 6.194], [0.375, 12.602, 10.101], [9.962, 7.914, 7.707], [4.889, 12.315, 0.529], [7.83, 0.132, 1.237], [4.458, 2.446, 2.193], [4.938, 6.756, 12.492], [3.412, 9.707, 3.535], [13.353, 5.757, 2.369], [0.232, 4.912, 5.907], [6.537, 13.275, 11.154], [0.554, 12.015, 1.694], [10.46, 14.759, 3.9], [10.048, 11.766, 6.537], [12.921, 9.139, 3.558], [8.021, 2.103, 9.805], [5.921, 4.059, 5.689], [5.769, 9.032, 6.613], [9.289, 5.842, 11.807], [5.505, 1.423, 13.186]]}}, "structure_relaxed_by_dft": {"cubic_cell_side_angstrom": 14.908, "positions_angstrom": {"Sb": [[1.672, 5.989, 0.57], [4.159, 10.003, 10.458], [11.797, 5.213, 0.6], [7.452, 3.542, 13.852], [14.095, 13.021, 5.451], [0.301, 9.761, 5.517], [3.281, 3.061, 13.206], [13.125, 9.242, 14.74], [3.874, 12.574, 11.679], [12.481, 0.296, 10.659], [9.605, 12.892, 14.46], [8.022, 1.962, 5.464], [1.111, 12.33, 13.732], [13.512, 9.641, 7.776], [2.78, 2.67, 7.478], [10.245, 8.966, 0.351], [5.391, 0.731, 5.951], [3.878, 5.484, 7.843], [13.105, 2.909, 14.228], [12.371, 6.489, 6.427], [7.318, 7.597, 14.157], [13.365, 2.167, 6.55], [0.721, 0.371, 6.744], [2.393, 5.252, 10.312], [10.72, 10.674, 10.897], [10.346, 4.656, 5.324], [11.516, 2.884, 11.609], [12.25, 11.974, 2.751], [0.602, 3.471, 1.497], [10.24, 3.286, 8.88], [10.889, 2.643, 2.7], [2.72, 13.665, 9.274], [6.135, 6.017, 3.507], [0.622, 9.277, 1.655], [7.088, 4.677, 11.208], [7.967, 2.729, 2.661], [8.125, 9.391, 10.281], [12.899, 5.286, 9.025], [6.006, 7.171, 8.964], [8.715, 13.621, 8.196], [2.291, 3.414, 3.865], [9.499, 11.263, 1.985], [2.219, 1.261, 0.258], [0.82, 2.951, 9.572], [13.348, 11.458, 12.934], [4.372, 5.1, 0.003], [8.137, 5.755, 7.262], [12.818, 6.763, 13.245], [0.4, 6.929, 9.06], [2.38, 0.996, 11.041], [3.305, 6.847, 3.524], [6.658, 11.518, 9.048], [2.071, 7.241, 6.163], [11.346, 7.363, 10.32], [12.397, 13.295, 0.109], [7.076, 10.138, 12.844], [9.269, 1.537, 12.787], [11.37, 0.724, 8.038], [12.552, 12.453, 7.798], [9.968, 13.514, 10.815]], "Se": [[2.629, 10.283, 8.298], [2.592, 14.206, 3.471], [6.268, 8.593, 1.499], [14.233, 0.755, 2.947], [11.131, 1.373, 0.259]], "Si": [[1.241, 0.989, 4.257], [6.095, 13.671, 2.464], [9.634, 10.602, 13.299], [7.216, 7.451, 5.438], [4.648, 0.282, 3.535], [0.576, 10.342, 9.338], [12.898, 0.309, 4.812], [4.475, 10.007, 1.198]], "Te": [[7.06, 12.067, 4.151], [0.106, 0.178, 13.45], [0.431, 8.724, 11.275], [9.703, 6.389, 3.136], [4.612, 1.492, 9.28], [2.842, 9.383, 14.303], [9.194, 8.748, 4.526], [0.271, 5.265, 13.006], [5.177, 12.864, 6.149], [0.148, 12.69, 10.133], [10.037, 7.931, 7.843], [5.009, 12.431, 0.525], [7.858, 0.202, 1.339], [4.504, 2.445, 2.221], [5.012, 6.703, 12.677], [3.414, 9.725, 3.503], [13.641, 5.825, 2.567], [0.338, 5.005, 6.041], [6.6, 13.393, 11.166], [0.605, 12.09, 1.628], [10.533, 0.1, 3.986], [10.138, 11.938, 6.412], [13.163, 9.256, 3.652], [8.057, 1.999, 10.094], [5.957, 4.09, 5.691], [5.66, 8.94, 6.749], [9.484, 5.979, 12.077], [5.611, 1.491, 13.242]]}}, "structure_as_vasp_had_left_it": {"cubic_cell_side_angstrom": 14.908, "positions_angstrom": {"Sb": [[1.681, 6.003, 0.592], [4.161, 9.994, 10.461], [11.791, 5.214, 0.622], [7.451, 3.519, 13.872], [14.086, 13.011, 5.429], [0.312, 9.757, 5.525], [3.28, 3.049, 13.214], [13.115, 9.271, 14.747], [3.883, 12.567, 11.687], [12.492, 0.321, 10.619], [9.579, 12.906, 14.453], [8.05, 1.992, 5.465], [1.103, 12.325, 13.685], [13.501, 9.632, 7.779], [2.765, 2.639, 7.491], [10.233, 8.983, 0.359], [5.415, 0.746, 5.97], [3.882, 5.451, 7.862], [13.113, 2.924, 14.214], [12.378, 6.484, 6.42], [7.336, 7.587, 14.177], [13.348, 2.183, 6.534], [0.695, 0.369, 6.759], [2.395, 5.23, 10.341], [10.725, 10.662, 10.895], [10.341, 4.662, 5.268], [11.511, 2.9, 11.603], [12.31, 11.998, 2.702], [0.593, 3.479, 1.51], [10.218, 3.31, 8.873], [10.895, 2.673, 2.691], [2.731, 13.66, 9.271], [6.141, 6.035, 3.485], [0.64, 9.286, 1.641], [7.074, 4.677, 11.227], [7.965, 2.756, 2.654], [8.133, 9.35, 10.28], [12.9, 5.271, 9.028], [6.019, 7.135, 8.976], [8.702, 13.609, 8.193], [2.292, 3.416, 3.878], [9.523, 11.298, 2.001], [2.204, 1.249, 0.274], [0.805, 2.929, 9.596], [13.328, 11.462, 12.899], [4.382, 5.089, 0.025], [8.128, 5.747, 7.243], [12.804, 6.781, 13.256], [0.412, 6.915, 9.062], [2.371, 0.974, 11.071], [3.3, 6.838, 3.519], [6.663, 11.481, 9.034], [2.087, 7.24, 6.181], [11.345, 7.351, 10.336], [12.382, 13.344, 0.059], [7.064, 10.124, 12.837], [9.279, 1.522, 12.788], [11.332, 0.741, 8.009], [12.546, 12.456, 7.794], [9.98, 13.517, 10.806]], "Se": [[2.622, 10.278, 8.301], [2.596, 14.196, 3.51], [6.285, 8.611, 1.519], [14.24, 0.752, 2.941], [11.134, 1.372, 0.234]], "Si": [[1.237, 0.986, 4.27], [6.097, 13.676, 2.475], [9.621, 10.61, 13.295], [7.211, 7.465, 5.433], [4.651, 0.279, 3.555], [0.57, 10.333, 9.344], [12.891, 0.312, 4.798], [4.488, 10.013, 1.201]], "Te": [[7.069, 12.062, 4.148], [0.095, 0.18, 13.426], [0.435, 8.717, 11.286], [9.705, 6.443, 3.099], [4.608, 1.458, 9.289], [2.864, 9.388, 14.296], [9.197, 8.775, 4.557], [0.257, 5.27, 13.019], [5.192, 12.871, 6.169], [0.139, 12.683, 10.131], [10.041, 7.916, 7.844], [5.021, 12.439, 0.527], [7.855, 0.214, 1.343], [4.493, 2.427, 2.216], [5.013, 6.7, 12.696], [3.393, 9.731, 3.495], [13.645, 5.827, 2.59], [0.347, 4.998, 6.057], [6.63, 13.367, 11.156], [0.616, 12.111, 1.598], [10.525, 0.113, 3.973], [10.137, 11.944, 6.389], [13.181, 9.258, 3.644], [8.043, 2.003, 10.09], [5.944, 4.097, 5.677], [5.634, 8.922, 6.758], [9.481, 5.964, 12.11], [5.608, 1.465, 13.242]]}}, "notes_on_the_results": {"why_null": "Values of youngs_modulus_gpa, bulk_modulus_gpa and shear_modulus_gpa that aren't known to be sound are left out."}, "run_times": ["melt and quench on a learned NEP in LAMMPS, and an anneal on PET-MAD-S 1.6, 6 runs (99 to 101 atoms): 1,086 to 1,362 s each on 4 vCPUs (AMD EPYC).", "r²SCAN+rVV10 relaxation in our DFT code, 6 runs (99 to 101 atoms): 88 to 292 s each on 8 vCPUs (AMD EPYC, Intel Xeon).", "r²SCAN optical spectrum and HSE06 levels in our DFT code, 6 runs (99 to 101 atoms): 111 to 202 s each on 16 vCPUs (AMD EPYC, Intel Xeon)."]}